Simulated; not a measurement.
{"formula": "La2ScRh4P3", "space_group": "P-4m2", "property": "relaxed structure and formation energy", "method": {"name": "r²SCAN", "program": "dft", "known_error": "On compounds other than oxides and halides in our tests, it missed measured formation enthalpies by 0.06 eV per atom and volumes by 1.6% on average. Its competing phases and elements may have used any of our builds. Put on one zero, their energies agreed within 0.13 meV per atom in nine of ten, but about one magnetic run in fifty ended in another state."}, "notes": ["A learned potential took the relaxation's first steps, and DFT finished it. No distortion of lower symmetry was looked for, except any that an order of spins or orbitals brings, so the crystal may be unstable against one.", "The hull is built from a list of measured and predicted phases of these elements, in the same method. Most of those were relaxed by a learned potential and then loosely by DFT, which in a few left the potential's cell as it was.", "In our tests the cohesive energies of 22 transition metals missed by 0.4 eV per atom on average, and a compound carries its elements' errors in proportion.", "The states at the Fermi level are averaged over about 0.1 eV.", "A label such as Rh1 counts that element's sites, in the structure's order.", "Our list of phases has no other structure of this formula, so none was compared."], "values": {"formation_energy_eV_per_atom": -1.213, "energy_above_hull_meV_per_atom": 88, "cohesive_energy_eV_per_atom": 5.59, "band_gap_eV": 0.0, "states_at_fermi_level_per_eV_per_atom": 0.6, "unenhanced_sommerfeld_coefficient_mJ_per_K2_per_mol_of_atoms": 1.42, "density_g_per_cm3": 7.77, "volume_Å3_per_atom": 17.68, "magnetic_order": "none", "dimensions_of_bonding": 3, "is_polar": false, "nearest_neighbours_Å": {"Rh–P": 2.4, "Sc–Rh": 2.61, "La–P": 3.09}, "neighbours": {"La": "7 P (4 at 3.09, 2 at 3.51 and 1 at 3.92 Å), 8 Rh (4 at 3.11 and 4 at 3.25 Å), 2 Sc at 3.51 Å and 4 La at 4.04 Å", "Sc": "4 Rh at 2.61 Å, 4 P at 2.85 Å and 4 La at 3.51 Å", "Rh1 and Rh2": "4 P at 2.44 Å, 4 Rh at 2.85 Å and 4 La at 3.25 Å [RhP₄ tetrahedron]", "Rh3": "3 P (1 at 2.40 and 2 at 2.61 Å), 2 Sc at 2.61 Å and 4 La at 3.11 Å", "P1": "4 Rh at 2.61 Å, 4 Sc at 2.85 Å and 4 La at 3.51 Å [distorted PRh₄Sc₄La₄ cuboctahedron]", "P2": "5 Rh (1 at 2.40 and 4 at 2.44 Å) and 4 La at 3.09 Å"}, "lowest_mixture_of_other_formulas": [{"formula": "LaRh2P", "space_group": "Cmcm", "share_of_atoms": 0.4, "formation_energy_eV_per_atom": -1.157, "structure_is_from": "OQMD"}, {"formula": "LaRhP", "space_group": "I4_1md", "share_of_atoms": 0.3, "formation_energy_eV_per_atom": -1.399, "structure_is_from": "the Materials Project"}, {"formula": "ScRhP", "space_group": "Pnma", "share_of_atoms": 0.3, "formation_energy_eV_per_atom": -1.396, "structure_is_by_analogy": true}], "energy_above_that_mixture_meV_per_atom": 88}, "structure": {"cell": {"a": 4.037, "c": 10.85}, "sites": [["La", "2g", 0, 0.5, 0.2648], ["Sc", "1a", 0, 0, 0], ["Rh", "1c", 0.5, 0.5, 0.5], ["Rh", "1d", 0, 0, 0.5], ["Rh", "2g", 0, 0.5, 0.848], ["P", "1b", 0.5, 0.5, 0], ["P", "2g", 0, 0.5, 0.6265]], "relaxed_in": "r²SCAN", "before_relaxation": {"source": "a calculated one from the Alexandria database", "space_group": "P-4m2", "cell": {"a": 4.05, "c": 10.908}, "sites": [["La", "2g", 0, 0.5, 0.266], ["Sc", "1a", 0, 0, 0], ["Rh", "1c", 0.5, 0.5, 0.5], ["Rh", "1d", 0, 0, 0.5], ["Rh", "2g", 0, 0.5, 0.8482], ["P", "1b", 0.5, 0.5, 0], ["P", "2g", 0, 0.5, 0.6276]]}}, "notes_on_the_results": {"notes": ["Through its 7 P, La shares faces with 2 La and 4 Rh, edges with 6 La, 2 Sc and 5 Rh, and corners with 8 La, 4 Sc and 11 Rh. Through its 4 P, Sc shares edges with 4 La, 4 Sc and 4 Rh, and corners with 8 La, 4 Sc (Sc–P–Sc 180°) and 8 Rh. Through their 4 P, Rh1 and Rh2 each share faces with 4 La, edges with 4 Rh, and corners with 8 La and 8 Rh (Rh–P–Rh 112 to 124°). Through its 3 P, Rh3 shares edges with 5 La and 2 Sc, and corners with 3 La, 4 Sc and 10 Rh (Rh–P–Rh 101 to 124°).", "The formation energy is relative to double hcp La, hcp Sc (ferromagnetic in r²SCAN, unlike the real metal; the moments lower that metal by about 40 meV per Sc atom), fcc Rh and black P (measured enthalpies usually start from red P or else from white P, which lies higher).", "No lower state came from starting with parallel or opposed spins."]}, "run_times": {"relaxation_and_ground_state": ["The learned potential PET-MAD, first guess at the structure, which DFT may not use (10 atoms): 11 s on 4 vCPUs (AMD EPYC).", "r²SCAN single point, 9 runs (10 atoms): from 8 s (216 k-points, light settings) to 39 s (196 k-points, spin-polarised, light settings) on 4 vCPUs, summing to 4.1 min.", "r²SCAN single point, 3 runs (20 atoms, spin-polarised, light settings): from 23 s (98 k-points) to 45 s (128 k-points) on 16 vCPUs (Intel Xeon), summing to 99 s.", "r²SCAN relaxation (10 atoms, 256 k-points, 5 steps): 17 s on 16 vCPUs (Intel Xeon).", "r²SCAN single point with band energies (10 atoms, 256 k-points, bands at 126 k-points): 19 s on 16 vCPUs (Intel Xeon).", "Together these used 53 vCPU-minutes."]}}